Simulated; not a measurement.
{"material": "A free film of monoclinic (P2₁/c) HfO2 with (-101) faces, 8 layers of cations thick, at its crystal's own lattice, with 3 × (NH3 taken up) on each face of the cell", "series": ["A free film of monoclinic (P2₁/c) HfO2 with (-101) faces, 8 layers of cations thick, at its crystal's own lattice, with both faces ended alike. What changes is the ending.", "A free film of HfO2 with faces that come from the fluorite cube's {110}, 8 layers of cations thick, at its crystal's own lattice, with 3 × (NH3 taken up) on each face of the cell. What changes is the phase and its face.", "A free film of monoclinic (P2₁/c) HfO2 with (-101) faces, 8 layers of cations thick, at its crystal's own lattice, with n × (NH3 taken up) on each face of the cell. What changes is the number n.", "A free film of a compound in the phase monoclinic (P2₁/c) with (-101) faces, 8 layers of cations thick, at its crystal's own lattice, with 3 × (NH3 taken up) on each face of the cell. What changes is the compound."], "method": "Plane-wave PAW DFT in VASP 6.6.1, with static nuclei and a 600 eV cutoff, on a neutral periodic film of Hf16O32H18N6 with 14 Å of vacuum and a dipole correction. It was cut from the crystal's r²SCAN+rVV10 structure (indexed on a cell of 5.087, 5.183 and 5.249 Å at 90.0°, 99.3° and 90.0°), with a face of 5.183 × 6.693 Å at 90.0°. Energies are on a 2×1 k-mesh that is shifted off Γ. Levels are on a 2×2 one with Γ, which can miss a band's edge, and so are HSE06's energies, as differences from r²SCAN+rVV10's. One-shot HSE06 is HSE06's energy and levels on r²SCAN+rVV10's orbitals, without self-consistency. There is no vibrational energy, substrate or electrode. The learned potential PET-MAD, with an electrostatic term of ours, relaxed 1134 arrangements of a face on 2 cuts of the crystal, with the inside held, and then 64 whole films. It also relaxed 5 starts made from the forms that like films take at another thickness or strain, in a smaller cell or in a like compound. This film comes from such a start. With steps from PET-MAD, r²SCAN+rVV10 relaxed 8 structures, and this is the lowest that keeps the phase. The others ended +0.05, +0.06, +0.11, +0.18, +0.22, +0.23 and +0.24 eV from it. No larger cell was searched, and no other phase unless this film or a like one fell into it. Every atom was free, with no symmetry. The other functionals' values are single points on that structure and on its crystal's. By our own marks, a film keeps its phase if at most a twentieth of its middle layers' bonds break, as few are new, and as vectors they lie within 0.42 Å of the crystal's on average. A bond that moves by over 1.2 Å counts as broken.", "known_errors": ["r²SCAN+rVV10's adsorption energies of water, with no vibrations, against 10 heats measured on oxides' powders: 39% off on average (our mark is 25%), and 10 are too large in size; the changes between them are 59% off (mark 50%), and 26 of 33 go the right way. This missed our marks.", "r²SCAN+rVV10's adsorption energies of water and ammonia, with no vibrations, against 6 from thermal desorption off single faces of TiO2 and MgO: 24% off on average (our mark is 25%), and 5 are too large in size; the changes between them are 40% off (mark 50%), and 6 of 6 go the right way. This met our marks.", "r²SCAN+rVV10's surface energies with water, against 7 measured on powders: 62% off on average (our mark is 25%), and 0 are too large in size; the changes between them are 92% off (mark 50%), and 13 of 17 go the right way. This missed our marks.", "The crystals' ionisation energies in HSE06, one-shot or self-consistent, against 9 from photoemission on oxides and GaN: 7% off on average (our mark is 10%), and 3 are too large in size; the changes between them are 71% off (mark 50%), and 24 of 27 go the right way. This missed our marks.", "A search with twice the effort, from another seed, found a lower form, by over 0.02 J/m², in 3 of 34 films with an ending or moved ions that keep their phase. The largest gain was 0.09 J/m², or 8% of their mean surface energy.", "The records give the forms so found, but a film with no such start may have missed as much.", "With hydrogen on the faces, the levels depend on which of several nearly tied arrangements is lowest. In 33 of our first 94 watered films with several forms, those within 0.1 eV of each other differed by over 0.5 eV in the vacuum's step, and by up to 1.9 eV, or 30% of an ionisation energy.", "In PBEsol, Quantum ESPRESSO's energies for each area differ from VASP's by 1.1% on average, in 82 of our bare films.", "On average over the 348 of our bare HfO2 films that had both, one-shot HSE06 differs from self-consistent HSE06 by 0.3% in the energy for each area, +0.05 eV (+0.6%) in the ionisation energy and +0.13 eV (+2.5%) in the gap.", "Another code, our DFT code, with its own PAW files, puts the polar, antipolar and tetragonal crystals' r²SCAN+rVV10 energies over the monoclinic's within 2.1 meV per cation of VASP's, and within 3.5%."], "doubts": ["Some of these results are doubtful; see the notes after them."], "thickness_at_the_crystal's_density_nm": 1.57, "r²SCAN+rVV10_phase": "Of the 78 bonds that its middle has as cut, it has broken 0, and it has made 0 new. As vectors they lie 0.07 Å from the crystal's. The coordination there is 6.7. So it keeps its phase.", "energies": {"about": "The film's energy over that of its crystal and the gases, for the area of its two faces, so it's their mean. The cell takes up 6 NH3, as free molecules at 0 K.", "surface_energy_J_per_m2": {"r²SCAN+rVV10": 0.333, "r²SCAN": 0.282, "PBEsol": 0.184, "LDA": 0.008, "one-shot HSE06": 0.296, "spread_as_percent_of_the_main_value": 98}, "the_compound's_usual_phase": "monoclinic (P2₁/c)", "the_film's_energy_over_that_phase's_crystal_and_the_gases_meV_per_cation": {"r²SCAN+rVV10": 90.2, "r²SCAN": 76.3, "PBEsol": 49.7, "LDA": 2.2, "one-shot HSE06": 80.0}, "coverage": "8.65 × (NH3 taken up) per nm²", "energy_of_the_change_from_the_bare_film_eV": {"for": "each (NH3 taken up)", "r²SCAN+rVV10": -1.095, "r²SCAN": -0.963, "PBEsol": -0.947, "LDA": -1.231, "one-shot HSE06": -0.849, "methods_agree_on_the_sign": "yes"}}, "r²SCAN+rVV10_stress": {"about": "The film's stress beyond its crystal's, as the mean of its two faces. It's positive where a face would shrink, and x is along the cell's first axis.", "surface_stress_N_per_m": {"xx": 1.51, "yy": 1.66, "xy": 0.01}}, "levels_eV": {"the_top's_vacuum_over_the_bottom's": {"r²SCAN+rVV10": 0.01, "r²SCAN": 0.01, "PBEsol": 0.01, "LDA": 0.01}, "about_the_edges": "Against the vacuum beside each face. The film's own edges are its last filled and first empty levels, wherever in the film they lie. The crystal's edges are those of the bulk, placed by the mean potential at the middle layers' cations, so they leave out surface states and confinement.", "the_film's_own_edges": {"r²SCAN+rVV10": {"top": {"ionisation_energy": 4.63, "electron_affinity": 0.64}, "bottom": {"ionisation_energy": 4.61, "electron_affinity": 0.63}, "gap": 3.99}, "one-shot HSE06": {"top": {"ionisation_energy": 5.34, "electron_affinity": 0.73}, "bottom": {"ionisation_energy": 5.33, "electron_affinity": 0.71}, "gap": 4.62}}, "the_crystal's_edges": {"r²SCAN+rVV10": {"top": {"ionisation_energy": 4.72, "electron_affinity": 0.17}, "bottom": {"ionisation_energy": 4.71, "electron_affinity": 0.16}, "gap": 4.55}, "one-shot HSE06": {"top": {"ionisation_energy": 5.46, "electron_affinity": -0.29}, "bottom": {"ionisation_energy": 5.45, "electron_affinity": -0.31}, "gap": 5.76}}, "change_in_the_crystal's_ionisation_energy_from_the_bare_film_as_the_faces'_mean": {"r²SCAN+rVV10": -2.32, "one-shot HSE06": -2.33, "methods_agree_on_the_sign": "yes"}}, "r²SCAN+rVV10_structure": {"about": "Coordinations are Hoppe's effective ones, with their weighted bond lengths. An anion's charge is Bader's, with its hydrogens'. A face's anions are those down to 1.2 Å under its outer layer of cations.", "space_group_within_0.05_A": "P1", "its_cut_leaves_two_like_faces": true, "the_crystal": {"coordination": 6.8, "bond_A": 2.125, "bader_charge_e": 2.65, "anions": ["4 O on 3 cations at 2.08 Å, -1.30 e", "4 O on 4 cations at 2.19 Å, -1.35 e"]}, "layers_of_cations_from_the_top": {"coordination": [6.3, 6.8, 6.7, 6.7, 6.7, 6.7, 6.8, 6.3], "bond_A": [2.13, 2.128, 2.126, 2.125, 2.125, 2.126, 2.128, 2.13], "bader_charge_e": [2.62, 2.66, 2.65, 2.65, 2.65, 2.65, 2.65, 2.62]}, "spacings_between_them_A": [1.889, 2.02, 1.982, 1.974, 1.982, 2.02, 1.89], "their_changes_from_the_crystal's_percent": [-4.0, 2.6, 0.7, 0.3, 0.7, 2.6, -4.0], "each_face's_anions_and_any_foreign_ones_inside": {"top": ["1 NH2 on 2 cations at 2.29 Å, -0.64 e", "1 NH3 on 0 cations, +0.01 e", "1 NH3 on 1 cation at 2.35 Å, +0.06 e", "4 O on 3 cations at 2.09 Å, -1.31 e", "1 OH on 1 cation at 2.04 Å, -0.71 e"], "bottom": ["1 NH2 on 2 cations at 2.29 Å, -0.64 e", "1 NH3 on 0 cations, +0.01 e", "1 NH3 on 1 cation at 2.35 Å, +0.06 e", "4 O on 3 cations at 2.09 Å, -1.31 e", "1 OH on 1 cation at 2.04 Å, -0.71 e"]}, "cell_A": [[5.183, 0.0, 0.0], [0.0, 6.693, 0.0], [0.0, 0.0, 36.8]], "fractional_positions": {"H": "0.5195 0.0484 0.8096; 0.5690 0.2780 0.7979; 0.3913 0.1347 0.7722; 0.8973 0.1308 0.7631; 0.2546 0.6839 0.7526; 0.1724 0.4426 0.7463; 0.8093 0.7897 0.7413; 0.4402 0.5288 0.7288; 0.6102 0.8139 0.7075; 0.1102 0.7025 0.2911; 0.9402 0.9886 0.2699; 0.3099 0.7260 0.2573; 0.6718 0.0733 0.2523; 0.7562 0.8324 0.2461; 0.3949 0.3850 0.2356; 0.8881 0.3846 0.2265; 0.0609 0.2502 0.1987; 0.0169 0.4850 0.1904", "N": "0.5557 0.1370 0.7878; 0.2542 0.5679 0.7348; 0.8011 0.8094 0.7140; 0.3012 0.7067 0.2846; 0.7546 0.9485 0.2638; 0.0519 0.3865 0.2108", "O": "0.0464 0.1519 0.7473; 0.7641 0.3799 0.6904; 0.2422 0.3197 0.6804; 0.2157 0.8815 0.6721; 0.6910 0.0568 0.6560; 0.7497 0.6456 0.6384; 0.2609 0.5798 0.6298; 0.3212 0.1492 0.6119; 0.8278 0.3232 0.6034; 0.7559 0.9022 0.5836; 0.2419 0.8333 0.5765; 0.1706 0.4146 0.5562; 0.6682 0.5807 0.5500; 0.7420 0.1632 0.5297; 0.2569 0.0928 0.5229; 0.3316 0.6752 0.5021; 0.8317 0.8404 0.4966; 0.7568 0.4228 0.4758; 0.2420 0.3523 0.4689; 0.1680 0.9349 0.4487; 0.6706 0.1010 0.4425; 0.7416 0.6824 0.4222; 0.2559 0.6135 0.4151; 0.3276 0.1925 0.3952; 0.8211 0.3665 0.3868; 0.7606 0.9361 0.3689; 0.2496 0.8700 0.3603; 0.1902 0.4590 0.3426; 0.7149 0.6342 0.3266; 0.7417 0.1962 0.3182; 0.2637 0.1358 0.3083; 0.5442 0.3632 0.2513", "Hf": "0.9751 0.1033 0.6935; 0.0372 0.5925 0.6790; 0.5437 0.3461 0.6431; 0.4597 0.8674 0.6267; 0.9579 0.6078 0.5870; 0.0404 0.1274 0.5730; 0.5405 0.8688 0.5336; 0.4585 0.3866 0.5187; 0.9585 0.1289 0.4800; 0.0404 0.6467 0.4650; 0.5402 0.3883 0.4257; 0.4578 0.9079 0.4116; 0.9594 0.6484 0.3719; 0.0432 0.1697 0.3556; 0.5370 0.9233 0.3197; 0.4744 0.4125 0.3052"}}, "notes_on_the_results": {"doubts": ["Some of its molecules are on no cation, and can turn at little cost, so its levels and the vacuum's step are those of just one of many nearly tied arrangements."]}, "run_times": ["a crystal's r²SCAN+rVV10 relaxation in VASP, with steps from PET-MAD (12 atoms): 473 s on 16 vCPUs (AMD EPYC).", "a search of the faces with the learned potential PET-MAD, 7 runs (48 to 72 atoms): 101 to 703 s each on 16 vCPUs (AMD EPYC, Intel Xeon).", "a film's r²SCAN+rVV10 relaxation in VASP, with steps from PET-MAD, 9 runs (48 to 72 atoms): 478 to 1,950 s each on 16 vCPUs (AMD EPYC, Intel Xeon).", "relaxations with the learned potential PET-MAD, 6 runs (48 to 72 atoms): 35 to 77 s each on 8 vCPUs (AMD EPYC, Intel Xeon).", "a film's single points in VASP, in r²SCAN+rVV10, r²SCAN, PBEsol and the LDA, with Bader's charges by critic2, 2 runs (48 to 72 atoms): 663 to 843 s each on 16 vCPUs (AMD EPYC).", "a film's one-shot HSE06 single point in VASP, after one in r²SCAN+rVV10, 2 runs (48 to 72 atoms): 652 to 923 s each on 16 vCPUs (AMD EPYC).", "a crystal's single points in VASP, in r²SCAN+rVV10, r²SCAN, PBEsol and the LDA, with Bader's charges by critic2 (12 atoms): 165 s on 8 vCPUs (Intel Xeon).", "a crystal's one-shot HSE06 single point in VASP, after one in r²SCAN+rVV10, 2 runs (12 atoms): 103 to 135 s each on 8 vCPUs (AMD EPYC, Intel Xeon).", "a crystal's single points in VASP, in r²SCAN+rVV10, r²SCAN, PBEsol and the LDA, with Bader's charges by critic2 (12 atoms): 176 s on 16 vCPUs (AMD EPYC).", "a film's HSE06 single point in VASP, after one in r²SCAN+rVV10 (48 atoms): 3,932 s on 32 vCPUs (AMD EPYC).", "a crystal's HSE06 single point in VASP, after one in r²SCAN+rVV10 (12 atoms): 998 s on 16 vCPUs (AMD EPYC).", "a molecule's r²SCAN+rVV10 relaxation in VASP, and its single points in the other functionals (4 atoms): 344 s on 16 vCPUs (Intel Xeon)."]}